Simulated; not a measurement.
{"formula": "Fe3O4", "space_group": "Fd-3m", "property": "the elastic constants, and the bulk, shear and Young's moduli", "method": {"name": "small strains, starting from the crystal as relaxed in LAK", "program": "VASP 6.6.1", "run_in": "LAK", "as_run": ["VASP strained the relaxed crystal, in LAK."], "in_general": "The cell is strained slightly along each independent direction, its atoms are relaxed, and the elastic constants are read from the stresses, in the ground state's own method and magnetic order. The moduli are Hill's means for a dense polycrystal at 0 K. They say how a perfect crystal gives at first, and nothing of when it yields or breaks. Our DFT code, VASP or ABINIT gives the forces and stresses, and our own scripts fit the constants to them. Outside our DFT code they also relax the atoms, and they correct VASP's stress for its cutoff.", "caveats": ["The ground state's runs didn't search the filling of the open d or f shell, so a state of lower energy, perhaps with a gap, may have been missed."]}, "notes": ["VASP strained the relaxed crystal, in LAK."], "caution": "Some of these results are doubtful; see the notes after them.", "values": {"bulk_modulus_in_GPa": null, "shear_modulus_in_GPa": null, "Young's_modulus_in_GPa": null}, "structure": {"origin_choice": 2, "cell": {"a": 8.451}, "sites": [["Fe", "8a", 0.125, 0.125, 0.125], ["Fe", "16d", 0.5, 0.5, 0.5], ["O", "32e", 0.2547, 0.2547, 0.2547]], "relaxed_in": "LAK", "starting_structure": "a measured one from the Crystallography Open Database"}, "notes_on_the_results": {"notes": ["Stiffness: no reliable result. A strained cell lies 3.4 meV per atom lower than it would if its stress were linear in the strain, so the stresses give no reliable elastic constants. That can happen where a strain lets an open shell's orbitals or spins settle into another state, or where the crystal is near an instability.", "A linear fit to the stresses all the same gives, in GPa, C₁₁ = 258, C₁₂ = 141, C₄₄ = 38.8 (atoms relaxed under strains of about 2%). Hill's mean of those gives a bulk modulus of 180 GPa and a shear modulus of 45.7 GPa. These numbers may be far off, and don't count as results."]}, "run_times": {"this_calculation": ["The learned potential PET-OMat, finite-difference Hessian to precondition DFT's relaxation, 3 runs (14 atoms): 8 to 9 s each on 4 vCPUs (Intel Xeon), summing to 25 s.", "VASP, LAK relaxation in a fixed cell for the elastic constants, 2 runs (14 atoms, 10×10×10 k-mesh, spin-polarised, 8 steps): 4.4 to 7.4 h each on 32 vCPUs (AMD EPYC).", "VASP, LAK relaxation in a fixed cell for the elastic constants (14 atoms, 10×10×10 k-mesh, spin-polarised, 3 steps): 27 min on 16 vCPUs (AMD EPYC).", "Together these used 386 vCPU-hours."]}}